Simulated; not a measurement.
{"formula": "K2PO2N", "space_group": "Cmcm", "property": "spin–orbit splittings at the band edges", "method": {"name": "r²SCAN with spin–orbit coupling", "program": "dft", "known_error": "In our tests on 11 semiconductors with no atom heavier than tellurium, r²SCAN's split-off energies were typically 5% under the measured ones (in Carrier and Wei, arXiv:cond-mat/0403409), while its gaps are usually too narrow, and its spin splittings have had only one test against measurement (Sakano et al., arXiv:1205.3005)."}, "notes": ["The bands, and so the gap, were made self-consistent with spin–orbit coupling, with no atom moved.", "The crystal has an inversion, which with time reversal keeps every level twofold, so no band's spins are split.", "The remaining notes are on the crystal's structure and ground state.", "The gap in r²SCAN is typically 20 to 30% too narrow, by our tests."], "values": {"r²SCAN_gap_without_the_coupling_eV": 3.64, "r²SCAN_gap_with_the_coupling_eV": 3.64, "valence_top_at": "Γ", "conduction_bottom_at": "Γ", "valence_spin_splitting_meV": 0, "valence_spin_splitting_coefficient_α_eV_Å": 0, "conduction_spin_splitting_meV": 0, "conduction_spin_splitting_coefficient_α_eV_Å": 0}, "structure": {"cell": {"a": 11.223, "b": 6.374, "c": 5.343}, "sites": [["K", "8g", 0.1515, 0.303, 0.25], ["P", "4c", 0, 0.8582, 0.25], ["O", "8g", 0.1129, 0.7168, 0.25], ["N", "4a", 0, 0, 0]], "relaxed_in": "r²SCAN", "starting_structure": "a calculated one from the Alexandria database"}, "ground_state": {"method": "r²SCAN", "program": "dft", "energy_above_hull_meV_per_atom": 19, "magnetic_order": "none"}, "notes_on_the_results": {"notes": ["Without the coupling, neither edge is a threefold level that lies clear of the other bands, so no split-off energy is given."]}, "run_times": {"this_property": ["r²SCAN+SOC single point with band energies (12 atoms, 48 k-points, with a search for the band edges over many further k-points): 9 s on 16 vCPUs (Intel Xeon)."]}}